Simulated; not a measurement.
{"formula": "C11H14O8", "space_group": "P2_1", "property": "band gap", "method": {"name": "HSE06, without phonons or spin–orbit coupling, but for the values that name the coupling", "program": "dft", "known_error": "In our tests on crystals of molecules or rare-gas atoms, HSE06's gap was 2 to 4.6 eV narrower than our G₀W₀'s and 3.8 narrower than one measured band gap, though 0.3 above one edge of absorption."}, "notes": ["Coordinates of k are in the reciprocal axes of the conventional cell."], "values": {"band_gap_eV": 5.84, "gap_type": "direct", "valence_top_at": "zone-boundary point k = (0.5, 0, −0.5)", "conduction_bottom_at": "zone-boundary point k = (0.5, 0, −0.5)", "least_direct_gap_eV": 5.84, "band_gap_with_spin_orbit_eV": 5.84}, "structure": {"cell": {"a": 7.855, "b": 9.958, "c": 7.934, "beta": 100.14}, "sites": [["C", "2a", 0.0206, 0, 0.1036], ["C", "2a", 0.0403, 0.2703, 0.5152], ["C", "2a", 0.1651, 0.7663, 0.3013], ["C", "2a", 0.2247, 0.3929, 0.0496], ["C", "2a", 0.2163, 0.9905, 0.1491], ["C", "2a", 0.2873, 0.8531, 0.2171], ["C", "2a", 0.2967, 0.0073, 0.9859], ["C", "2a", 0.3396, 0.7847, 0.0627], ["C", "2a", 0.4256, 0.053, 0.5622], ["C", "2a", 0.4081, 0.5945, 0.6782], ["C", "2a", 0.4348, 0.032, 0.3763], ["H", "2a", 0.0235, 0.6948, 0.573], ["H", "2a", 0.0972, 0.3476, 0.4459], ["H", "2a", 0.1369, 0.2233, 0.6127], ["H", "2a", 0.2495, 0.3081, 0.1364], ["H", "2a", 0.2707, 0.4867, 0.1114], ["H", "2a", 0.2366, 0.7215, -0.0044], ["H", "2a", 0.2816, 0.3752, 0.9361], ["H", "2a", 0.3095, 0.0063, 0.5924], ["H", "2a", 0.2906, 0.5509, 0.605], ["H", "2a", 0.4242, 0.1601, 0.5904], ["H", "2a", 0.4077, 0.577, 0.8137], ["H", "2a", 0.407, 0.7026, 0.6547], ["H", "2a", 0.4596, 0.7286, 0.0967], ["H", "2a", 0.4608, 0.5088, 0.3586], ["O", "2a", 0.0382, 0.3992, 1.0001], ["O", "2a", 0.0649, 0.5858, 0.8448], ["O", "2a", 0.0845, 0.8403, 0.4022], ["O", "2a", 0.1473, 0.6466, 0.2792], ["O", "2a", 0.2785, 0.0839, 0.2753], ["O", "2a", 0.2995, 0.1092, 0.9056], ["O", "2a", 0.3698, 0.8924, 0.9478], ["O", "2a", 0.4342, 0.8894, 0.3393]], "relaxed_in": "r²SCAN+rVV10", "starting_structure": "a measured one from the Crystallography Open Database"}, "ground_state": {"method": "r²SCAN+rVV10", "program": "dft", "energy_above_hull_meV_per_atom": 244, "band_gap_eV": 4.52, "magnetic_order": "none"}, "notes_on_the_results": {"notes": ["The conduction bands are as low at the zone-boundary point k = (0.5, 0, 0), to within 0.01 eV.", "Spin–orbit coupling doesn't change the gap in r²SCAN on this structure, and so is taken not to change HSE06's.", "The remaining notes are on the crystal's structure and ground state.", "Its volume ends 6% smaller than in the measured structure from which it began. The calculation leaves out thermal and zero-point expansion."]}, "run_times": {"this_property": ["HSE06 single point with band energies (66 atoms, 8 k-points, bands at 4 k-points): 31 s on 16 vCPUs (AMD EPYC).", "r²SCAN single point, 2 runs (66 atoms): 10 s (16 k-points) and 20 s (60 k-points) on 16 vCPUs (AMD EPYC).", "r²SCAN single point with band energies, 3 runs (66 atoms, 16 k-points): from 14 s (bands at 10 k-points) to 40 s (bands at 55 k-points) on 16 vCPUs (AMD EPYC), summing to 76 s.", "r²SCAN+SOC single point with band energies (66 atoms, 16 k-points, with a search for the band edges over many further k-points): 2.2 min on 16 vCPUs (AMD EPYC).", "Together these used 72 vCPU-minutes.", "Of these, the runs added for a study of the band edges with spin–orbit coupling (methods run: r²SCAN, r²SCAN+SOC) used 63 vCPU-minutes.", "A calculation may also rest on runs that weren't added for it."]}}